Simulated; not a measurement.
{"formula": "MgMnRh4Ga2", "space_group": "P4/mmm", "property": "magnetocrystalline anisotropy and orbital moments", "method": {"name": "r²SCAN with spin–orbit coupling, in the projected form, by second variation, summed by tetrahedra", "program": "dft", "known_error": "On 20 ferromagnetic metals in our tests, given their measured structures and orders, it had the measured easy direction for 16 and the anisotropy constant within a factor of two for 10, but another order can reverse its sign. r²SCAN has no unique form for spins that can tilt. On 60 random magnets with small cells, in the DFT code but with smearing, older PAW data and coarser k-meshes, the spin–orbit part in its multicollinear form, which we trust less, differed from the projected form's by a median of 21%, and had the other sign for 6. In the projected form, second variation came within 10% of self-consistent runs for 56 of the 58 of those that had both."}, "notes": ["In the calculated order, spins are opposed in half of the Mn–Mn pairs at 4.27 Å and in all at 6.04 Å. The real crystal's pattern can be another.", "The anisotropy is for 0 K, and includes the dipolar energy. We haven't tested the orbital moments against measurements.", "The remaining notes are on the crystal's structure and ground state.", "r²SCAN can give a metal moments that are too large, or that the real one lacks, and can choose the wrong order."], "values": {"anisotropy_constant_MJ_per_m3": 0.4, "anisotropy_energy_meV_per_magnetic_atom": 0.28, "easy_axis": "b", "hard_axis": "a", "direction_is_clear_of_the_k_point_error": true, "orbital_moments_μB": {"spins along b": {"Mn": 0.024, "Rh": -0.009}, "spins along c": {"Mn": 0.023, "Rh": -0.003}}}, "structure": {"cell": {"a": 4.267, "c": 6.04}, "sites": [["Mg", "1a", 0, 0, 0], ["Mn", "1d", 0.5, 0.5, 0.5], ["Rh", "4i", 0, 0.5, 0.2538], ["Ga", "1b", 0, 0, 0.5], ["Ga", "1c", 0.5, 0.5, 0]], "relaxed_in": "r²SCAN", "starting_structure": "a calculated one from the Open Quantum Materials Database"}, "ground_state": {"method": "r²SCAN", "program": "dft", "energy_above_hull_meV_per_atom": 0, "magnetic_order": "antiferromagnetic"}, "notes_on_the_results": {"notes": ["Spin–orbit coupling is added to the collinear state by second variation. In r²SCAN the spin moments within atomic spheres are Mn ±3.82; Rh ±0.10 and 0.00 μB.", "The easiest direction is b. Spins along c cost 0.277 meV per magnetic atom more, and along a, the hardest, 0.361. The barrier between the first two is K = 0.40 MJ/m³, to within about 0.04 from the k-points and how they are summed. The order has less symmetry than the crystal, and this is for the domain whose spins are reversed by the shortest step along b and kept by that along a.", "In meV per magnetic atom, the energy along c less that along b is made of +0.281 from spin–orbit coupling in second variation with smearing, +0.028 from removing the smearing and −0.032 from the dipolar fields between the atoms (without a sample's shape). Half the change in each element's spin–orbit energy is Mg +0.000, Mn −0.055, Rh +0.313, Ga +0.015. That splits what two elements cause together equally between them, and would add up to the first part if second order were exact.", "Orbital moments are means over a site's atoms, projected on orthogonalised (Löwdin) atomic orbitals, in second variation, and positive where parallel to the atom's spin.", "The dipolar part is summed over the spin density of the run without spin–orbit coupling. It leaves out each atom's field on itself, taking an atom to be all the points that lie nearest to it.", "In its projected form, r²SCAN sees the spin density only along the direction that is being tested, so a tilt of the spins away from that direction has no exchange field.", "The finest k-mesh has 1,800 points. The directions' energies are summed on it by tetrahedra, which have no smearing but converge more slowly with the k-mesh. The density, the spin and orbital moments and the elements' shares have a Gaussian smearing of 0.1 eV. The PAW data and the cutoff, of 528 eV, are the defaults of the DFT code."]}, "run_times": {"this_property": ["r²SCAN single point (16 atoms, 225 k-points, spin-polarised): 58 s on 8 vCPUs (Intel Xeon).", "NumPy and SciPy, dipolar sum over the spin density: 13 s on 8 vCPUs (Intel Xeon).", "r²SCAN single point with force-theorem magnetic anisotropy, continued from the converged state (16 atoms, 225 k-points, 1,800-point k-mesh for the non-self-consistent bands, spin-polarised): 13 min on 8 vCPUs (Intel Xeon).", "Together these used 1.9 vCPU-hours."]}}